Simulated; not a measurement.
{"formula": "C8H8Br2O2", "space_group": "P2_1/c", "property": "spin–orbit splittings at the band edges", "method": {"name": "r²SCAN with spin–orbit coupling", "program": "dft", "known_error": "In our tests on 11 semiconductors with no atom heavier than tellurium, r²SCAN's split-off energies were typically 5% under the measured ones (in Carrier and Wei, arXiv:cond-mat/0403409), while its gaps are usually too narrow, and its spin splittings have had only one test against measurement (Sakano et al., arXiv:1205.3005)."}, "notes": ["The bands, and so the gap, were made self-consistent with spin–orbit coupling, with no atom moved.", "The crystal has an inversion, which with time reversal keeps every level twofold, so no band's spins are split.", "Coordinates of k are in the reciprocal axes of the conventional cell.", "The remaining notes are on the crystal's structure and ground state.", "In a crystal of molecules, the gap in r²SCAN+rVV10 was typically 35 to 45% narrower than by G₀W₀ in our tests."], "structure": {"cell": {"a": 6.366, "b": 8.321, "c": 10.662, "beta": 126.31}, "sites": [["C", "4e", 0.0949, 0.026, 0.1564], ["C", "4e", 0.1068, 0.5368, 0.8772], ["C", "4e", 0.1152, 0.0777, 0.9386], ["C", "4e", 0.2063, 0.1017, 0.0917], ["H", "4e", 0.0989, 0.0121, 0.6769], ["H", "4e", 0.135, 0.6649, 0.8687], ["H", "4e", 0.2077, 0.1402, 0.8942], ["H", "4e", 0.2255, 0.5011, 0.9988], ["O", "4e", 0.1987, 0.0572, 0.3069], ["Br", "4e", 0.4959, 0.2391, 0.2198]], "relaxed_in": "r²SCAN+rVV10", "starting_structure": "a measured one from the Crystallography Open Database"}, "values": {"r²SCAN_gap_without_the_coupling_eV": 3.31, "r²SCAN_gap_with_the_coupling_eV": 3.31, "valence_top_at": "zone-boundary point k = (0.5, 0, 0)", "conduction_bottom_at": "zone-boundary point k = (0.5, 0, 0)", "valence_spin_splitting_meV": 0, "valence_spin_splitting_coefficient_α_eV_Å": 0, "conduction_spin_splitting_meV": 0, "conduction_spin_splitting_coefficient_α_eV_Å": 0}, "ground_state": {"method": "r²SCAN+rVV10", "program": "dft", "energy_above_hull_meV_per_atom": 279, "magnetic_order": "none"}, "notes_on_the_results": {"notes": ["Without the coupling, neither edge is a threefold level that lies clear of the other bands, so no split-off energy is given.", "The remaining notes are on the crystal's structure and ground state.", "Its volume ends 6% smaller than in the measured structure from which it began. The calculation leaves out thermal and zero-point expansion."]}, "run_times": {"this_property": ["r²SCAN single point (40 atoms, 24 k-points): 13 s on 4 vCPUs (AMD EPYC).", "r²SCAN single point (40 atoms, 96 k-points): 11 s on 16 vCPUs (AMD EPYC).", "r²SCAN single point with band energies, 3 runs (40 atoms, 24 k-points): from 8 s (bands at 25 k-points) to 15 s (bands at 75 k-points) on 16 vCPUs (AMD EPYC), summing to 31 s.", "r²SCAN+SOC single point with band energies (40 atoms, 24 k-points, with a search for the band edges over many further k-points): 26 s on 16 vCPUs (AMD EPYC).", "Together these used 19 vCPU-minutes."]}}